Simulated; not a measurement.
{"formula": "Y2PdAl", "space_group": "P4/mmm", "property": "plasma frequency and Fermi velocity", "method": {"name": "r²SCAN", "program": "The DFT code and BoltzTraP2 26.3.1", "known_error": "In our tests on 28 metals, its plasma frequencies missed the measured ones by 13% in the median and were mostly too high, most of all in the magnets Fe and FeSn, at 1.7 and 2.6 times the measured."}, "notes": ["BoltzTraP2 interpolated the bands from 525 irreducible k-points. The sums over the Fermi surface are at 300 K, without spin–orbit coupling. The plasma frequency is Drude's, unscreened. All electrons are taken to have one mean free path λ, which isn't calculated. Correlations that make electrons heavier are left out."], "caution": "The crystal's structure or ground state is in some doubt; see the notes after the results.", "values": {"plasma_frequency_eV": 4.23, "rms_fermi_velocity_1e5_m_per_s": 5.51, "resistivity_times_mean_free_path_1e-16_ohm_m2": 16.0, "lowest_plasma_frequency_eV": 4.12, "highest_plasma_frequency_eV": 4.45, "resistivity_times_mean_free_path_along_best_axis_1e-16_ohm_m2": 14.5, "resistivity_times_mean_free_path_along_worst_axis_1e-16_ohm_m2": 16.9}, "structure": {"cell": {"a": 5.005, "c": 3.615}, "sites": [["Y", "2e", 0, 0.5, 0.5], ["Pd", "1a", 0, 0, 0], ["Al", "1c", 0.5, 0.5, 0]], "relaxed_in": "r²SCAN", "starting_structure": "a calculated one from the Alexandria database"}, "ground_state": {"method": "r²SCAN", "program": "dft", "energy_above_hull_meV_per_atom": 75, "magnetic_order": "none"}, "notes_on_the_results": {"notes": ["The plasma frequency is 4.12 eV in the ab plane and 4.45 along c, with a root mean square of 4.23. On their own k-mesh, these sums have 0.51 states per eV and atom at the Fermi level.", "The resistivity times λ is 16.9 × 10⁻¹⁶ Ω m² in the ab plane and 14.5 along c, with a harmonic mean of 16.0.", "The remaining notes are on the crystal's structure and ground state.", "Another structure of this formula, one from Alexandria in space group P4/mmm too but with its atoms arranged differently, lies 30 meV per atom below the crystal."]}, "run_times": {"this_property": ["r²SCAN single point with band energies, 5 runs (4 atoms, 504 k-points): from 12 s (bands at 90 k-points) to 16 s (bands at 525 k-points) on 4 vCPUs (Intel Xeon), summing to 68 s.", "BoltzTraP2, band interpolation and Boltzmann transport, 3 runs (4 atoms, 5 bands): from 7 s (90 irreducible k-points) to 9 s (225 irreducible k-points) on 4 vCPUs (AMD EPYC), summing to 24 s.", "Together these used 6.1 vCPU-minutes."]}}